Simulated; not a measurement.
{"formula": "BiCu2F8", "space_group": "I222", "property": "Bader charges", "method": {"name": "r²SCAN+U (U = 3 eV on Cu), with Bader's analysis of the density", "program": "our DFT code", "known_error": "In our tests on over 100 crystals, our DFT code's and VASP's mean charges of an element differed by 0.01 e in the median, and by about 0.3 e at most, in perchlorates, where our DFT code's match a calculation with all the electrons."}, "notes": ["A Bader charge is not an oxidation state: in a salt it's usually smaller, and in an alloy it also counts how the atoms share the space.", "Our own script averages the atoms' charges, and gives any maximum of the density on a bond between two like atoms of a non-metal or metalloid to those atoms.", "Electrons between the atoms, as in an electride, count as an atom's unless the density has a maximum there.", "The values leave out spin–orbit coupling.", "The remaining notes are on the crystal's structure and ground state.", "r²SCAN+U can choose the wrong magnetic order, or give one to a crystal that really has none."], "caution": "The crystal's structure or ground state is in some doubt; see the notes after the results.", "values": {"mean_charges_e": {"Bi": 2.57, "Cu": 1.45, "F": -0.68}, "mean_basin_volumes_Å3": {"Bi": 13.6, "Cu": 9.7, "F": 13.7}}, "structure": {"cell": {"a": 5.115, "b": 5.454, "c": 10.326}, "sites": [["Bi", "2a", 0, 0, 0], ["Cu", "4j", 0, 0.5, 0.2235], ["F", "8k", 0.1875, 0.317, 0.9014], ["F", "8k", 0.2198, 0.3525, 0.6506]], "relaxed_in": "r²SCAN+U (U = 3 eV on Cu)", "starting_structure": "a calculated one from the Alexandria database"}, "ground_state": {"method": "r²SCAN+U", "program": "our DFT code", "energy_above_hull_meV_per_atom": 61, "magnetic_order": "ferromagnetic", "kind_of_order_is_decided_in_this_method": false}, "notes_on_the_results": {"notes": ["The remaining notes are on the crystal's structure and ground state.", "The crystal's relaxation began in space group I422 with 11 atoms in the primitive cell, and didn't keep that symmetry.", "The magnetic order is undecided, since the lowest states are too close to rank with confidence.", "The crystal comes out as a metal with its U, which suits insulators: a U favours moments, and an order of charges or orbitals that would open a gap can be missed."]}, "run_times": {"this_property": ["Our DFT code, r²SCAN+U single point with Bader charges (22 atoms, 375 k-points, spin-polarised): 2.9 min on 16 vCPUs (AMD EPYC)."]}}